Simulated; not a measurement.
{"formula": "RbSc3F10", "space_group": "Pmma", "property": "Seebeck coefficient against doping and temperature", "of": {"carriers": "holes"}, "method": {"name": "Boltzmann equation at a constant relaxation time, on r²SCAN's bands with spin–orbit coupling", "program": "The DFT code and BoltzTraP2 26.3.1", "known_error": "In our only tests with gaps over 1 eV in r²SCAN, on three oxides and TiCoSb, whose gaps reach 2.2 eV, it fell short of all 14 measured coefficients, typically by a third."}, "notes": ["BoltzTraP2 interpolated the bands from 113 k-points that symmetry leaves distinct, and misses further points near the edges by about 1 meV.", "Each mass is that of one parabolic band with as many holes and the same conductivity or Seebeck coefficient.", "While one sign of carrier conducts, the coefficient depends on how the relaxation time changes with energy, and not on its length. The second set of values has scattering in proportion to the density of states, which in doped crystals missed measurements by more, nearly always falling short, and sometimes had the wrong sign.", "Doping only moves the Fermi level in the static crystal's bands, which is crude at 10²¹ per cm³. Phonon drag and polarons are left out, and whether the crystal can be so doped or so heated isn't calculated.", "The remaining notes are on the crystal's structure and ground state.", "The gap of a halide in r²SCAN is typically 25 to 35% too narrow, by our tests."], "caution": "Some of these results are doubtful; see the notes after them.", "values": {"net_doping_per_cm3": [1e+18, 1e+19, 1e+20, 1e+21], "seebeck_coefficient_microvolt_per_K": {"300 K": [768, 570, 371, 169], "600 K": [795, 597, 398, 193], "900 K": [803, 604, 406, 201]}, "seebeck_coefficient_with_scattering_by_density_of_states_microvolt_per_K": {"300 K": [780, 581, 384, 192], "600 K": [811, 612, 414, 209], "900 K": [814, 616, 417, 211]}, "seebeck_coefficient_by_axis_microvolt_per_K": {"a": {"300 K": [684, 485, 286, 81], "600 K": [734, 536, 337, 137], "900 K": [792, 596, 399, 211]}, "b": {"300 K": [722, 524, 326, 130], "600 K": [796, 598, 400, 207], "900 K": [846, 649, 451, 257]}, "c": {"300 K": [772, 574, 375, 172], "600 K": [795, 597, 398, 192], "900 K": [800, 602, 403, 197]}}, "conductivity_over_relaxation_time_1e18_per_ohm_m_s": {"300 K": [0.0055, 0.055, 0.55, 5.4], "600 K": [0.0048, 0.048, 0.48, 4.6], "900 K": [0.0041, 0.041, 0.41, 3.9]}, "conductivity_over_relaxation_time_by_axis_1e18_per_ohm_m_s": {"a": {"300 K": [8.7e-05, 0.00087, 0.0083, 0.055], "600 K": [4.1e-05, 0.00041, 0.004, 0.032], "900 K": [2.9e-05, 0.00029, 0.0029, 0.025]}, "b": {"300 K": [0.00098, 0.0098, 0.096, 0.77], "600 K": [0.0007, 0.007, 0.069, 0.64], "900 K": [0.00066, 0.0066, 0.065, 0.64]}, "c": {"300 K": [0.015, 0.15, 1.5, 15], "600 K": [0.014, 0.14, 1.4, 13], "900 K": [0.012, 0.12, 1.2, 11]}}, "fermi_level_below_the_valence_band_top_eV": {"300 K": [-0.18, -0.12, -0.06, 0.01], "600 K": [-0.39, -0.27, -0.15, -0.02], "900 K": [-0.62, -0.44, -0.26, -0.06]}, "conductivity_mass_in_electron_masses": {"300 K": [5.1, 5.1, 5.1, 5.3], "600 K": [5.8, 5.9, 5.9, 6.1], "900 K": [6.9, 6.9, 6.9, 7.3]}, "seebeck_mass_in_electron_masses": {"300 K": [8.4, 8.4, 8.3, 7.3], "600 K": [5.2, 5.2, 5.1, 4.5], "900 K": [3.7, 3.7, 3.6, 3.2]}, "highest_power_factor_over_relaxation_time_1e10_W_per_m_K2_s": {"300 K": 15, "600 K": 17, "900 K": 16}, "doping_at_that_power_factor_per_cm3": {"300 K": 9e+20, "600 K": 1e+21, "900 K": 1e+21}, "seebeck_coefficient_at_that_power_factor_microvolt_per_K": {"300 K": 183, "600 K": 193, "900 K": 201}, "gap_of_these_bands_eV": 6.39}, "structure": {"cell": {"a": 7.921, "b": 7.587, "c": 6.605}, "sites": [["Rb", "2e", 0.25, 0, 0.0145], ["Sc", "2b", 0, 0.5, 0], ["Sc", "4h", 0, 0.2299, 0.5], ["F", "2d", 0, 0.5, 0.5], ["F", "2f", 0.25, 0.5, 0.0745], ["F", "4i", 0.0215, 0, 0.677], ["F", "4k", 0.25, 0.2193, 0.4381], ["F", "8l", 0.0467, 0.3044, 0.8024]], "relaxed_in": "r²SCAN", "starting_structure": "a calculated one from the Materials Cloud three-dimensional crystals database, as copied in the data set Massive Atomic Diversity"}, "ground_state": {"method": "r²SCAN", "program": "dft", "energy_above_hull_meV_per_atom": 2, "magnetic_order": "none"}, "notes_on_the_results": {"notes": ["The holes are so heavy that they may hop rather than move in bands, which the calculation assumes.", "The bands have a gap of 6.39 eV, against a gap of 6.39 eV without spin–orbit coupling.", "Within 0.3 eV of their top, the valence bands have maxima at Γ (one valley) and at the zone-boundary point k = (0.5, 0, 0) (one valley, 0.01 eV lower). Here k is in the reciprocal axes of the conventional cell. Valleys with a barrier of under 15 meV between them count as one.", "The values without an axis are for grains of all orientations side by side. It can conduct under 5% as well along a and along b as it does at best, so the coefficient there is of little use.", "The highest power factor is sought among the dopings of 10¹⁷ to 10²¹ per cm³ that give the coefficient the carriers' own sign, and leave the Fermi level within 0.5 eV of the gap. At 600 and 900 K it is still rising at one of those limits."]}, "run_times": {"this_property": ["r²SCAN+SOC single point with band energies, 2 runs (28 atoms, 36 k-points): 30 s (bands at 26 k-points) and 2.0 min (bands at 123 k-points) on 16 vCPUs (Intel Xeon).", "BoltzTraP2, band interpolation and Boltzmann transport (28 atoms, 35 bands, 113 irreducible k-points): 8 s on 4 vCPUs (Intel Xeon).", "BoltzTraP2, band interpolation and search for valleys (28 atoms, 35 bands, 113 irreducible k-points): 4 s on 4 vCPUs (Intel Xeon).", "Together these used 41 vCPU-minutes."]}}